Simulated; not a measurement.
{"formula": "ScF3", "space_group": "Pm-3m", "property": "relaxed structure and ground state", "method": {"name": "r²SCAN", "program": "dft", "in_general": "The crystal is relaxed with density functional theory in a plane-wave PAW code, using r²SCAN, a meta-GGA functional, with spin. DFT starts from a learned potential's guess (PET-MAD or PET-OMat) where that lies near the starting structure, and from the starting structure too where the guess goes far. A few collinear magnetic orders are tried wherever a moment survives, and the relaxation keeps the starting symmetry unless such an order lowers it. All this is at 0 K, for perfectly ordered crystals, without zero-point energy, spin–orbit coupling, a Hubbard U or long-range dispersion forces."}, "structure": {"cell": {"a": 4.03}, "sites": [["Sc", "1a", 0, 0, 0], ["F", "3d", 0.5, 0, 0]], "relaxed_in": "r²SCAN", "starting_structure": "a measured one from the Crystallography Open Database", "before_relaxation": {"space_group": "Pm-3m", "cell": {"a": 4.012}, "sites": [["Sc", "1a", 0, 0, 0], ["F", "3d", 0.5, 0, 0]]}}, "values": {"volume_Å3_per_atom": 16.37, "density_g_per_cm3": 2.59, "formation_energy_eV_per_atom": -4.256, "cohesive_energy_eV_per_atom": 5.92, "band_gap_eV": 6.98, "least_direct_gap_eV": 7.5, "magnetic_order": "none"}, "measured": ["Measured at 300 K: a = 4.012 Å (Hu et al., Journal of the American Chemical Society, 2014; COD 4127282). The relaxed volume is 1.4% larger."], "notes_on_the_results": {"notes": ["Relaxed ScF₃: space group Pm-3m, 4 atoms in the primitive cell, 16.37 Å³ per atom, 2.59 g/cm³", "Neighbours: Sc has 6 F at 2.02 Å [ScF₆ octahedron]. F has 2 Sc at 2.02 Å (180° apart).", "Formation energy: −4.256 eV per atom, from hcp Sc (space group P6_3/mmc, ferromagnetic in r²SCAN, unlike the real metal; the moments lower it by about 40 meV per atom) and F₂ molecules.", "Magnetism: no moments survive from a start with parallel spins.", "Band gap (r²SCAN): 6.98 eV, indirect, from R to Γ. The least direct gap is 7.50 eV, at Γ."]}, "run_times": {"this_calculation": ["r²SCAN single point, 2 runs (4 atoms): 3 s (9×9×9 k-mesh) and 4 s (128 k-points, spin-polarised) on 4 vCPUs (Intel Xeon).", "r²SCAN relaxation (4 atoms, 128 k-points, 4 steps): 4 s on 4 vCPUs (AMD EPYC).", "r²SCAN single point with band energies, 2 runs (4 atoms, 128 k-points): 1 s (bands at 4 k-points) and 2 s (bands at 45 k-points) on 4 vCPUs (Intel Xeon).", "Together these used 56 vCPU-seconds."]}}